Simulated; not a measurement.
{"formula": "Ba3Pt2Bi4", "space_group": "C2/m", "property": "electric field gradients and quadrupole couplings", "method": {"name": "r²SCAN+rVV10", "program": "dft", "known_error": "These runs use's own PAW data, which differ from the ground state's."}, "notes": ["Spin–orbit coupling is left out, which can move the gradients at and beside Pt and Bi. In our tests it moved some heavy elements' by next to nothing, and Bi's in Bi₂Se₃ by over half.", "We haven't compared a gradient at Pt with measurement, so the known error doesn't cover it."], "caution": "Some of these results are doubtful; see the notes after them.", "structure": {"cell": {"a": 12.755, "b": 4.901, "c": 9.688, "beta": 98.42}, "sites": [["Ba", "2a", 0, 0, 0], ["Ba", "4i", 0.3335, 0, 0.3443], ["Pt", "4i", 0.3777, 0, 0.6913], ["Bi", "4i", 0.0479, 0, 0.3607], ["Bi", "4i", 0.3001, 0, 0.9361]], "relaxed_in": "r²SCAN+rVV10", "starting_structure": "a calculated one from the Alexandria database"}, "values": {"sites": {"Ba1": {"Vzz_1e21_V_per_m2": 3.77, "asymmetry": 0.11, "isotope": "137Ba", "quadrupole_coupling_size_MHz": 21.5, "highest_NQR_line_MHz": 10.8}, "Ba2": {"Vzz_1e21_V_per_m2": -3.98, "asymmetry": 0.18, "isotope": "137Ba", "quadrupole_coupling_size_MHz": 22.7, "highest_NQR_line_MHz": 11.4}, "Pt": {"Vzz_1e21_V_per_m2": -18.9, "asymmetry": 0.86}, "Bi1": {"Vzz_1e21_V_per_m2": 61.9, "asymmetry": 0.73, "Vzz_axis": "at 68° to its shortest bond (to Pt)", "isotope": "209Bi", "quadrupole_coupling_size_MHz": 632, "highest_NQR_line_MHz": 101}, "Bi2": {"Vzz_1e21_V_per_m2": -74.8, "asymmetry": 0.5, "Vzz_axis": "at 76° to its shortest bond (to Pt)", "isotope": "209Bi", "quadrupole_coupling_size_MHz": 763, "highest_NQR_line_MHz": 125}}}, "ground_state": {"method": "r²SCAN+rVV10", "program": "dft", "energy_above_hull_meV_per_atom": 39, "magnetic_order": "none"}, "notes_on_the_results": {"notes": ["The gradients are for atoms at rest. Vzz is the tensor's principal value of largest size. A coupling is the size of eQVzz/h, for the isotope's tabulated quadrupole moment Q (Stone, IAEA, INDC(NDS)-0833, 2021, and for Bi arXiv:2503.19488). A site's number counts its element's sites in the structure's order.", "By Löwdin's projections in the DFT code, Bi1's p orbital along the axis of Vzz holds 0.98 electrons, and the two across it 1.27 each on average; Bi2's p orbital along the axis of Vzz holds 1.38 electrons, and the two across it 1.01 each on average. These counts move charge from anions to cations, so they compare only between sites with like neighbours, and to about 0.03 electron. In our tests such counts followed large changes of a gradient, but not always those of about 10%.", "The gradient at Pt is what is left of large parts that cancel.", "At Ba1, Ba2 and Pt, a coarser mesh of k-points may change the gradient by up to a quarter, or by 0.04 × 10²¹ V/m² where it is small.", "Where the asymmetry is near 1, Vzz's sign and axis say little.", "The remaining notes are on the crystal's structure and ground state.", "Started from a learned potential's guess instead, DFT relaxes the crystal into another form, with space group C2/m and 33.39 Å³ per atom, which is 15 meV per atom lower.", "Another structure of this formula, one from Alexandria in space group C2/m too but with its atoms arranged differently, lies 15 meV per atom below the crystal."]}, "run_times": {"this_property": ["r²SCAN+rVV10 single point with electric field gradients (9 atoms, 1,512 k-points): 77 s on 16 vCPUs (Intel Xeon).", "r²SCAN+rVV10 single point with electric field gradients on a coarser k-mesh as a check (9 atoms, 750 k-points): 2.7 min on 4 vCPUs (Intel Xeon).", "r²SCAN+rVV10 single point (9 atoms, 300 k-points): 14 s on 16 vCPUs (AMD EPYC).", "Together these used 35 vCPU-minutes."]}}